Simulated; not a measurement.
{"formula": "Tl2TeS3", "space_group": "Pnma", "property": "relaxed structure and formation energy", "method": {"name": "r²SCAN+rVV10", "program": "our DFT code", "known_error": "On compounds with a large volume per atom in our tests, it missed measured formation enthalpies by 0.06 eV per atom and volumes by 1.7% on average. Its competing phases and elements may have used any of our builds. Put on one zero, their energies agreed within 0.13 meV per atom in nine of ten, but about one magnetic run in fifty ended in another state."}, "notes": ["A learned potential took the relaxation's first steps, and DFT finished it. No distortion of lower symmetry was looked for, except any that an order of spins or orbitals brings, so the crystal may be unstable against one.", "The values with spin–orbit coupling rest on a further run, with no atom moved. All the others leave it out. In our tests on six compounds, our DFT code and VASP differed by 0.01 eV per atom on average in the coupling's effect on the formation energy.", "The hull is built from a list of measured and predicted phases of these elements, in the same method. Most of those were relaxed by a learned potential and then loosely by DFT, which in a few left the potential's cell as it was.", "Without spin–orbit coupling, which lowers free atoms of Tl, Pb, Bi and Po, the cohesive energy is too high.", "A label such as S1 counts that element's sites, in the structure's order.", "The formation energy is relative to hcp Tl, trigonal Te and orthorhombic S₈.", "The gap in r²SCAN+rVV10 is typically 20 to 30% too narrow, by our tests.", "With spin–orbit coupling a gap in r²SCAN+rVV10 is usually too narrow, so it needn't be nearer the real one than the gap without."], "structure": {"cell": {"a": 8.087, "b": 13.494, "c": 5.981}, "sites": [["Tl", "8d", 0.1772, 0.079, 0.1879], ["Te", "4c", 0.3887, 0.25, 0.7431], ["S", "4c", 0.4242, 0.25, 0.3477], ["S", "8d", 0.0567, 0.1096, 0.6685]], "relaxed_in": "r²SCAN+rVV10", "before_relaxation": {"source": "a measured one from the Crystallography Open Database", "space_group": "Pnma", "cell": {"a": 8.155, "b": 13.526, "c": 5.965}, "sites": [["Tl", "8d", 0.1794, 0.0794, 0.1854], ["Te", "4c", 0.3903, 0.25, 0.742], ["S", "4c", 0.4244, 0.25, 0.346], ["S", "8d", 0.0553, 0.1102, 0.6676]]}}, "values": {"formation_energy_eV_per_atom": -0.284, "energy_above_hull_meV_per_atom": 0, "cohesive_energy_eV_per_atom": 3.02, "band_gap_eV": 1.36, "gap_is_direct": false, "least_direct_gap_eV": 1.59, "density_g_per_cm3": 6.44, "volume_Å3_per_atom": 27.19, "magnetic_order": "none", "formation_energy_with_spin_orbit_eV_per_atom": -0.229, "band_gap_with_spin_orbit_eV": 1.26, "least_direct_gap_with_spin_orbit_eV": 1.39, "dimensions_of_bonding": 3, "is_polar": false, "nearest_neighbours_Å": {"Te–S": 2.38, "Tl–S": 3.06}, "neighbours": {"Tl": "6 S at 3.06 to 3.33 Å [1 more S at 3.76 Å]", "Te": "3 S (1 at 2.38 and 2 at 2.39 Å) [TeS₃ trigonal pyramid]", "S1": "1 Te at 2.38 Å and 4 Tl (2 at 3.09 and 2 at 3.20 Å)", "S2": "1 Te at 2.39 Å and 4 Tl (1 at 3.06, 2 at 3.28 and 1 at 3.33 Å)"}, "shortest_distances_of_other_pairs_Å": {"Tl–Tl": 3.86}, "lowest_mixture_of_other_formulas": [{"formula": "Tl4TeS4", "space_group": "C2", "share_of_atoms": 0.75, "formation_energy_eV_per_atom": -0.332, "structure_is_by_analogy": true}, {"formula": "S", "share_of_atoms": 0.167}, {"formula": "Te", "share_of_atoms": 0.083}], "energy_above_that_mixture_meV_per_atom": -34}, "measured": ["Measured at an unlisted temperature: a = 8.155 Å, b = 13.526 Å and c = 5.965 Å (Rieger and Mudring, Chemistry of Materials, 2006; COD 4001280). The relaxed volume is 0.8% smaller. In the measured cell, the relaxed fractional coordinates put every atom within 0.03 Å of its measured place.", "Measured: smallest direct gap 1.61 eV (UV/Vis/NIR absorption).", "Measured: volume 27.41 Å³/atom (293 K, diffraction)."], "notes_on_the_results": {"notes": ["Through its 6 S, Tl shares edges with 7 Tl and 1 Te, and corners with 4 Tl (Tl–S–Tl 141 to 159°) and 4 Te. Through its 3 S, Te shares edges with 2 Tl, and corners with 8 Tl.", "Another structure of this formula, one built by analogy with a form of Tl₂SnS₃, in space group P-1, lies 7 meV per atom above the crystal.", "No moments survive from a start with parallel spins.", "The band gap is indirect, from Γ to a point near k = (0, 0, 0.38). The least direct gap lies at a point near k = (0, 0, 0.19). Here k is in the reciprocal axes of the conventional cell."]}, "run_times": {"relaxation_and_ground_state": ["Our DFT code, r²SCAN+rVV10 single point, 2 runs (24 atoms): 10 s (12 k-points) and 23 s (18 k-points, spin-polarised) on 4 vCPUs (Intel Xeon 6975P-C).", "Our DFT code, r²SCAN+rVV10 relaxation (24 atoms, 18 k-points, 9 steps): 43 s on 4 vCPUs (Intel Xeon 6975P-C).", "Our DFT code, r²SCAN+rVV10 relaxation (24 atoms, 60 k-points, 2 steps): 15 s on 16 vCPUs (AMD EPYC).", "Our DFT code, r²SCAN+rVV10 single point with band energies (24 atoms, 18 k-points, bands at 81 k-points): 3 s on one H100 GPU.", "Our DFT code, r²SCAN+rVV10 single point with band energies (24 atoms, 18 k-points, bands at 43 k-points): 11 s on 16 vCPUs (AMD EPYC).", "Our DFT code, r²SCAN+rVV10+SOC single point with band energies, 2 runs (24 atoms, 12 k-points): 24 s (with a search for the band edges over many further k-points) and 29 s (bands at 14 k-points) on 16 vCPUs.", "Together these used 26 vCPU-minutes and 3 s of an H100."]}}